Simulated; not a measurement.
{"material": "amorphous Ti₅₂Ga₄₈ oxide", "nominal_atomic_percent": {"Ga": 17.39, "O": 63.77, "Ti": 18.84}, "how_its_cells_were_made": "The learned potential PET-MAD-S 1.6 cooled 6 melts of about 101 atoms (starting temperature 3000 to 3500 K) at 65 to 76 K/ps, with its pressure corrected to DFT's, to 45% of their starting temperature, and then to 300 K in a few ps. VASP, in r²SCAN+rVV10 without spin, then relaxed each glass's atoms and volume at 0 K. Springs kept the hot anions from pairing. So fast a quench leaves more disorder than a real glass has, and the composition may really crystallise or unmix.", "cell": "Number 1 of 6. One cell's values scatter about the glass's.", "atoms_in_the_cell": {"Ga": 18, "O": 65, "Ti": 19}, "structure": {"method": "A learned potential's quench, last relaxed in r²SCAN+rVV10 by our DFT code.", "cubic_cell_side_angstrom": 10.548, "positions_angstrom": {"Ga": [[3.72, 1.53, 9.78], [0.87, 2.95, 9.87], [7.67, 6.54, 2.65], [3.15, 4.84, 9.03], [1.15, 10.39, 9.34], [9.9, 1.68, 7.23], [2.42, 5.77, 3.07], [9.73, 5.23, 0.44], [0.17, 4.85, 7.32], [10.49, 6.07, 4.63], [3.42, 10.19, 7.01], [8.41, 6.87, 8.79], [8.02, 1.75, 4.48], [4.79, 6.61, 4.3], [5.99, 3.75, 7.54], [5.32, 1.2, 1.57], [1.93, 1.02, 1.79], [5.97, 8.58, 1.3]], "O": [[4.52, 5.55, 10.14], [7.2, 3.27, 3.75], [1.69, 9.91, 2.58], [2.22, 3.49, 5.18], [2.33, 7.48, 2.38], [2.44, 6.63, 9.42], [7.0, 8.89, 5.06], [6.45, 5.79, 3.92], [7.14, 9.68, 7.92], [1.08, 1.29, 0.11], [2.78, 3.1, 9.52], [4.69, 2.35, 2.9], [7.85, 1.33, 8.84], [2.01, 4.84, 7.48], [7.2, 9.55, 0.21], [10.47, 3.14, 8.24], [6.1, 7.28, 8.95], [6.26, 1.02, 4.97], [5.57, 1.96, 7.54], [7.37, 1.58, 1.51], [1.2, 9.01, 0.03], [8.8, 5.16, 2.16], [4.15, 8.43, 7.95], [5.61, 6.82, 6.04], [8.43, 0.16, 3.62], [1.87, 2.07, 3.29], [10.15, 4.35, 5.59], [8.82, 3.28, 0.33], [0.06, 6.94, 0.7], [3.54, 0.87, 0.97], [8.76, 6.81, 4.39], [0.26, 1.72, 5.63], [4.41, 8.58, 0.33], [4.67, 3.67, 5.06], [2.86, 0.29, 8.68], [7.52, 8.39, 2.55], [7.85, 7.18, 7.1], [9.76, 9.0, 2.48], [9.35, 0.1, 0.41], [4.17, 5.29, 2.86], [5.5, 1.69, 10.31], [4.43, 4.68, 7.58], [6.65, 3.92, 9.27], [5.87, 10.18, 2.41], [3.75, 0.1, 4.03], [10.17, 0.28, 8.4], [7.27, 4.51, 6.47], [2.34, 9.29, 5.78], [0.83, 5.02, 3.4], [0.93, 7.92, 4.31], [9.53, 2.57, 3.31], [3.27, 1.35, 6.17], [5.19, 9.91, 6.39], [10.16, 5.97, 8.76], [6.39, 4.04, 1.45], [1.14, 8.65, 8.07], [9.3, 8.4, 9.26], [3.08, 6.14, 4.99], [8.26, 1.59, 6.32], [4.44, 8.33, 3.85], [0.28, 6.65, 6.38], [6.21, 6.71, 1.37], [9.68, 9.3, 5.79], [8.08, 5.88, 10.27], [0.78, 4.39, 0.35]], "Ti": [[6.65, 0.72, 6.94], [8.52, 10.03, 9.39], [0.49, 2.99, 4.44], [3.24, 4.67, 6.08], [7.34, 6.09, 5.71], [7.29, 2.39, 10.14], [8.3, 3.31, 2.14], [3.45, 2.02, 4.59], [0.77, 7.42, 9.44], [5.46, 3.92, 3.34], [0.73, 8.35, 1.73], [0.67, 8.44, 6.22], [6.26, 5.31, 0.14], [8.25, 10.18, 1.72], [5.5, 10.0, 4.32], [2.59, 8.94, 3.87], [8.67, 8.95, 4.31], [4.27, 7.49, 9.53], [5.99, 8.25, 7.3]]}}, "density": {"method": "The volume that VASP's r²SCAN+rVV10 gave after the learned potential's quench.", "known_error": "It was 4% from the measured density (root mean square) in 45 oxide glasses and dense films.", "g_per_cm3": 4.53}, "thermal_conductivity": {"method": "Calculated by the harmonic theory of Allen and Feldman, in r²SCAN+rVV10 without spin, by our plane-wave PAW DFT code. That relaxed the cell's atoms again at its volume, to 0.003 eV/Å, and found its force constants by perturbation theory, at 500 eV and Γ. They were interpolated to 4×4×4 wavevectors, with the long-ranged forces of the Born charges. A mode's diffusivity sums its couplings to the others by the heat flux, and we gave that sum's delta function a Gaussian's standard deviation of 1.2 meV, which is four spacings of the lower half of the modes. The modes have Bose–Einstein statistics, and the structure is frozen at every temperature. Anharmonicity, the long free paths of sound waves, any electrons' heat and a film's interfaces are left out.", "known_error": "It usually reads low, and it failed its check on films. For about 55 bulk oxide glasses at room temperature, it gave a median 0.8 of the measured value, and 0.65 to 1.1 for eight in ten. About a quarter of those were measured as diffusivities, which we multiplied by our own heat capacities. For 19 oxide and nitride films the median was 0.8 too, but that range was 0.5 to 1.6, and it predicted the changes between one laboratory's films no better than assuming none. In–Zn and In–Ga–Zn oxides read 0.45 to 0.75, and no oxide of Hf or Zr could be checked. Other temperatures are nearly unchecked, and the cold values can be much lower still, as Si₃N₄'s was at 100 K.", "cautions": ["Some of these results are doubtful; see the notes after them."], "at_300_k_w_per_m_k": 1.05, "along_x_y_and_z_at_300_k_w_per_m_k": [1.06, 1.03, 1.07], "by_temperature_w_per_m_k": {"100 K": 0.496, "150 K": 0.709, "200 K": 0.862, "250 K": 0.973, "300 K": 1.05, "400 K": 1.16, "500 K": 1.21, "600 K": 1.25}, "notes_on_the_results": {"cautions": ["In this cell, some interpolated modes away from Γ are imaginary, and are left out."]}}, "dielectric_response": {"method": "Perturbation theory in r²SCAN+rVV10 by our DFT code, on a shifted 2×2×2 mesh, with the ions' part from the harmonic modes at Γ. One soft mode can dominate that part in a cell.", "known_error": "These weren't themselves checked against measurements. In 356 oxide cells both constants were a median 2% above those of a method in VASP, whose static constant erred by about 25% against measured oxides. That one was 1.6 to 1.8 times too high for five of nine films with much La or Zr, and only 0.4 to 0.6 of the four highest measured constants, those of Nb₂O₅, SrTa₂O₆, LaLuO₃ and a bismuth borate.", "electronic_dielectric_constant": 4.53, "static_dielectric_constant": 18.8, "mean_born_charges_e": {"Ga": 3.27, "O": -2.3, "Ti": 4.78}}, "run_times": ["r²SCAN+rVV10 relaxation, perturbation theory with a field and Allen–Feldman sums in our DFT code (102 atoms): 603 s on 16 vCPUs (AMD EPYC)."]}